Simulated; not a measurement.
{"formula": "Rb2LiCrO4", "space_group": "Fddd", "property": "relaxed structure and formation energy", "method": {"name": "r²SCAN+U (U = 1 eV on Cr)", "program": "dft", "known_error": "On oxides and halides with a U in our tests, it missed measured formation enthalpies by 0.03 eV per atom and volumes by 1% on average. Its competing phases and elements may have used any of our builds. Put on one zero, their energies agreed within 0.13 meV per atom in nine of ten, but about one magnetic run in fifty ended in another state."}, "notes": ["A learned potential took the relaxation's first steps, and DFT finished it. No distortion of lower symmetry was looked for, except any that an order of spins or orbitals brings, so the crystal may be unstable against one.", "The hull is built from a list of measured and predicted phases of these elements, in the same method. Most of those were relaxed by a learned potential and then loosely by DFT, which in a few left the potential's cell as it was.", "The energies of the metals with a U, and of O₂, F₂ and Cl₂, each have a shift that is fitted to measured formation enthalpies.", "The formation energy is relative to bcc Rb, bcc Li, Cr's fitted energy and O₂'s fitted energy.", "Our list of phases has no other structure of this formula, so none was compared.", "Its gap is called direct or indirect in the zone of the magnetic cell, which is twice as large as the crystal's primitive cell and folds its bands.", "r²SCAN+U can choose the wrong magnetic order, or give one to a crystal that really has none."], "caution": "Some of these results are doubtful; see the notes after them.", "structure": {"origin_choice": 2, "cell": {"a": 4.825, "b": 11.683, "c": 20.021}, "sites": [["Rb", "16g", 0.125, 0.125, 0.2981], ["Li", "8a", 0.125, 0.125, 0.125], ["Cr", "8b", 0.125, 0.125, 0.625], ["O", "32h", 0.0965, 0.2913, 0.8302]], "relaxed_in": "r²SCAN+U (U = 1 eV on Cr)", "before_relaxation": {"source": "a calculated one from the Alexandria database", "space_group": "Fddd", "origin_choice": 2, "cell": {"a": 4.914, "b": 11.94, "c": 20.463}, "sites": [["Rb", "16g", 0.125, 0.125, 0.2982], ["Li", "8a", 0.125, 0.125, 0.125], ["Cr", "8b", 0.125, 0.125, 0.625], ["O", "32h", 0.0955, 0.2905, 0.831]]}}, "values": {"formation_energy_eV_per_atom": -1.988, "energy_above_hull_meV_per_atom": 78, "band_gap_eV": 0.71, "gap_is_direct": false, "least_direct_gap_eV": 0.75, "density_g_per_cm3": 3.46, "volume_Å3_per_atom": 17.63, "magnetic_order": "antiferromagnetic", "kind_of_order_is_decided_in_this_method": false, "net_moment_μB_per_formula_unit": 0.0, "dimensions_of_bonding": 3, "is_polar": false, "nearest_neighbours_Å": {"Cr–O": 1.7, "Li–O": 1.89, "Rb–O": 3.06}, "neighbours": {"Rb": "8 O (4 at 3.06, 2 at 3.12 and 2 at 3.27 Å)", "Li": "4 O at 1.89 Å [LiO₄, with angles of 89, 118 and 123°]", "Cr": "4 O at 1.70 Å [CrO₄ tetrahedron, angles 102 to 117°]", "O": "1 Cr at 1.70 Å, 1 Li at 1.89 Å and 4 Rb (2 at 3.06, 1 at 3.12 and 1 at 3.27 Å)"}, "shortest_distances_of_other_pairs_Å": {"Li–Cr": 2.41, "Rb–Li": 3.47, "Rb–Cr": 3.52, "Rb–Rb": 3.7}, "lowest_mixture_of_other_formulas": [{"formula": "Rb3CrO4", "space_group": "Pnma", "share_of_atoms": 0.4, "formation_energy_eV_per_atom": -1.977, "structure_is_from": "Alexandria"}, {"formula": "Rb2CrO4", "space_group": "Pnma", "share_of_atoms": 0.35, "formation_energy_eV_per_atom": -2.085, "structure_is_from": "the Materials Project"}, {"formula": "Li2O", "space_group": "Fm-3m", "share_of_atoms": 0.15, "formation_energy_eV_per_atom": -2.031, "structure_is_from": "the Materials Project"}, {"formula": "LiCrO2", "space_group": "R-3m", "share_of_atoms": 0.1, "formation_energy_eV_per_atom": -2.41, "structure_is_from": "the Materials Project"}], "energy_above_that_mixture_meV_per_atom": 78}, "notes_on_the_results": {"notes": ["Through its 4 O, Li shares edges with 2 Cr. Through its 4 O, Cr shares edges with 2 Li. That count leaves out Rb.", "The magnetic order is undecided, since the lowest states are too close to rank with confidence.", "The gap depends on the order: in r²SCAN+U and on the same k-points, another state, with a net moment of 1.0 μB per formula unit, has a gap that is 0.26 eV narrower.", "Occupations of the d shells' natural orbitals, out of 1 for each spin, with U = 1 eV on Cr: Cr, majority 0.96, 0.45, 0.42 × 2, 0.38 and minority 0.40, 0.39, 0.36, 0.34, 0.27.", "The electrons with a U may settle in several states, and this is the lowest that a search found in this cell.", "In our tests on oxides of tetravalent or pentavalent Cr, so narrow a gap in r²SCAN with a U was typically a quarter of HSE06's. So it may be several times too narrow, though the only one that we could set against measurement was too wide."]}, "run_times": {"relaxation_and_ground_state": ["The learned potential PET-OMat, first guess at the structure, which DFT may not use (16 atoms): 11 s on 4 vCPUs (AMD EPYC).", "r²SCAN+U single point, 9 runs (16 atoms): from 12 s (48 k-points, light settings) to 80 s (81 k-points, spin-polarised, light settings) on 4 vCPUs (Intel Xeon), summing to 5.0 min.", "r²SCAN+U single point, 12 runs (spin-polarised): from 5 s (32 atoms, 24 k-points, light settings) to 2.4 min (32 atoms, 80 k-points) on 16 vCPUs, summing to 4.8 min.", "r²SCAN+U search for the lowest filling of the orbitals, 2 runs (spin-polarised, light settings): 36 s (32 atoms, 6 k-points) and 2.1 min (16 atoms, 12 k-points) on 4 vCPUs (Intel Xeon).", "r²SCAN+U relaxation (16 atoms, 81 k-points, spin-polarised, 5 steps): 8 s on 16 vCPUs (AMD EPYC).", "r²SCAN+U single point with band energies, 2 runs (32 atoms, 80 k-points, spin-polarised): 25 s (bands at 29 k-points) and 2.0 min (bands at 152 k-points) on 16 vCPUs.", "Together these used 2.5 vCPU-hours."]}}